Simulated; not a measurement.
{"formula": "TeSe", "space_group": "P2_12_12_1", "property": "electric field gradients and quadrupole couplings", "method": {"name": "r²SCAN+rVV10", "program": "dft", "known_error": "In our tests on 74 crystals, 83 quadrupole couplings of various elements lay typically 10% from the measured ones, and within 25% four times in five, though small ones can be far off."}, "notes": ["The gradients are for atoms at rest. Vzz is the tensor's principal value of largest size. A site's number counts its element's sites in the structure's order.", "Spin–orbit coupling is left out, which can move the gradients at and beside Te. In our tests it moved some heavy elements' by next to nothing, and Bi's in Bi₂Se₃ by over half.", "The remaining notes are on the crystal's structure and ground state.", "Without spin–orbit coupling, a narrow gap in r²SCAN+rVV10 of a compound of Sb, Te, Hg or Tl can be too wide as well as too narrow."], "structure": {"cell": {"a": 6.695, "b": 7.568, "c": 11.015}, "sites": [["Te", "4a", 0.2242, 0.0316, 0.396], ["Te", "4a", 0.2333, 0.6391, 0.1926], ["Se", "4a", 0.0915, 0.5733, 0.5513], ["Se", "4a", 0.1206, 0.0679, 0.6167]], "relaxed_in": "r²SCAN+rVV10", "starting_structure": "a calculated one from the Alexandria database"}, "values": {"sites": {"Te1": {"Vzz_1e21_V_per_m2": -95.4, "asymmetry": 0.2}, "Te2": {"Vzz_1e21_V_per_m2": -77.4, "asymmetry": 0.41}, "Se1": {"Vzz_1e21_V_per_m2": -46.6, "asymmetry": 0.49, "Vzz_axis": "at 89° to its shortest bond (to Te)"}, "Se2": {"Vzz_1e21_V_per_m2": -47.8, "asymmetry": 0.47, "Vzz_axis": "at 89° to its shortest bond (to Te)"}}}, "ground_state": {"method": "r²SCAN+rVV10", "program": "dft", "energy_above_hull_meV_per_atom": 83, "magnetic_order": "none"}, "notes_on_the_results": {"notes": ["By Löwdin's projections, Se1's p orbital along the axis of Vzz holds 1.84 electrons, and the two across it 1.24 each on average; Se2's p orbital along the axis of Vzz holds 1.81 electrons, and the two across it 1.22 each on average. These counts move charge from anions to cations, so they compare only between sites with like neighbours, and to about 0.03 electron. In our tests such counts followed large changes of a gradient, but not always those of about 10%.", "The remaining notes are on the crystal's structure and ground state.", "Another structure of this formula, one from the Materials Project in space group P1, lies 81 meV per atom below the crystal."]}, "run_times": {"this_property": ["r²SCAN+rVV10 single point with electric field gradients (16 atoms, 72 k-points): 22 s on 16 vCPUs (AMD EPYC).", "r²SCAN+rVV10 single point (16 atoms, 72 k-points): 28 s on 16 vCPUs (AMD EPYC).", "Together these used 13 vCPU-minutes."]}}